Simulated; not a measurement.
{"formula": "Ni2FeSbO6", "space_group": "R3", "property": "effective masses", "method": {"name": "r²SCAN+U without spin–orbit coupling or phonons, as the bare bands' conductivity masses, averaged over each edge's carriers at 300 K", "program": "The DFT code and BoltzTraP2 26.3.1"}, "notes": ["A carrier's mass is the harmonic mean over directions.", "The distance to the next band is the least at one k-point, among the states within 0.1 eV of the edge.", "Spin–orbit coupling on its heavy atoms can change the masses markedly.", "The moments are held in their order, which a real crystal may have lost at 300 K. Another order, even of nearly the same energy, can halve or double a heavy mass.", "Values are capped at 50 mₑ. A heavier mass is only rough, and the interpolation's noise can make it far too light.", "These masses can depend strongly on the U, and with the same U two codes differed by a quarter in one of our tests. Real carriers in such a crystal may hop as small polarons, which are left out.", "The remaining notes are on the crystal's structure and ground state.", "In our tests on oxides, the gap in r²SCAN with a U missed measured ones by 0.5 eV on average, and was about as often too wide as too narrow.", "r²SCAN+U can choose the wrong magnetic order, or give one to a crystal that really has none."], "caution": "Some of these results are doubtful; see the notes after them.", "structure": {"cell": {"a": 5.121, "c": 13.84}, "sites": [["Ni", "3a", 0, 0, 0], ["Ni", "3a", 0, 0, 0.4944], ["Fe", "3a", 0, 0, 0.2048], ["Sb", "3a", 0, 0, 0.6981], ["O", "9b", 0.0356, 0.3519, 0.7664], ["O", "9b", 0.0374, 0.6773, 0.2686]], "relaxed_in": "r²SCAN+U (U = 2.4 eV on Ni and 2.5 eV on Fe)", "starting_structure": "a calculated one from the Alexandria database"}, "values": {"electron_mass_mₑ": 18, "electron_masses_by_direction_mₑ": {"in the ab plane": 12, "along c": "over 50"}, "electron_density_of_states_mass_mₑ": 25, "effective_density_of_conduction_states_at_300_K_per_cm3": 3.1e+21, "distance_to_the_next_conduction_band_of_its_spin_eV": 0.06, "hole_mass_mₑ": 6.8, "hole_masses_by_direction_mₑ": {"in the ab plane": 4.8, "along c": 48}, "hole_density_of_states_mass_mₑ": 13, "effective_density_of_valence_states_at_300_K_per_cm3": 1.2e+21, "distance_to_the_next_valence_band_of_its_spin_eV": 0.0}, "ground_state": {"method": "r²SCAN+U", "program": "dft", "energy_above_hull_meV_per_atom": 21, "magnetic_order": "antiferromagnetic"}, "notes_on_the_results": {"notes": ["Electrons: 12.5 mₑ in the ab plane and 93 along c, with a harmonic mean of 17.6. Their density-of-states mass, with all bands and valleys, is 24.9 mₑ. At the edge's own wavevector, the next band of its spin lies 0.14 eV higher. Among the states within 0.1 eV of the edge, that vertical distance falls to about 0.06 eV.", "The magnetic cell is twice as large as the crystal's primitive cell. That folds the bands, so the next band can be the same one, brought from another wavevector."], "on_the_method": {"known_error": "We have no test on magnets or on bands as narrow as its electrons' and holes', whose masses depend strongly on the functional and the U, and whose real carriers often hop as small polarons."}}, "run_times": {"this_property": ["r²SCAN+U single point with band energies, 6 runs (20 atoms, 242 k-points, spin-polarised): from 15 s (bands at 2 k-points) to 94 s (bands at 320 k-points) on 16 vCPUs (AMD EPYC), summing to 5.5 min.", "BoltzTraP2, band interpolation and Boltzmann transport (20 atoms, 14 bands, 298 irreducible k-points): 10 s on 4 vCPUs (AMD EPYC).", "Together these used 89 vCPU-minutes."]}}